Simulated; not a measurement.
{"step": "Ge• + NH₃ → Ge–NH₂ + H", "site": "a dangling bond on Ge, backed by three O", "place": "3.7 Å into the amorphous GeO₂ from interface 2, Ge(001) under GeO₂", "stack": "GeO₂ on Ge(001)", "series": ["a molecule that passivates one dangling bond and frees an H atom (at H104, a dangling bond on Ge, backed by three O) in a stack of GeO₂ on Ge(001), by the molecule", "the step X• + NH₃ → X–NH₂ + H (X is the site's own atom), at the dangling bonds in a stack of GeO₂ on Ge(001)"], "model": "The clean cell has 193 atoms and is 11.4 × 11.4 Å in the plane. It repeats 18 Å of Ge and 11 Å of amorphous GeO₂, with no vacuum. In the plane the Ge has r²SCAN's lattice constant (a = 5.677 Å). The film is one small, fully bonded network of about 3.6 g/cm³, which stands in for the glass. The channel's atoms with one, two and three bonds to O number 4, 4 and 0 at interface 1, and 1, 4 and 3 at interface 2. The cell is one of 48 networks that were annealed by switching bonds under a model of springs, with six H atoms on chosen sorts of site. The learned potential PET-MAD relaxed the lowest, and r²SCAN chose among eight for a low energy, a clean gap, a small field in the channel and a usual density. The cell was aged until 47 anneals and pushes with PET-MAD proposed nothing that r²SCAN put 0.01 eV lower. r²SCAN then relaxed its atoms and its period. A real interface has many local structures, and this is only one.", "method": "Plane-wave PAW DFT in our DFT code, with waves that fade out about a cutoff of 510 eV and end at 561, the one k-point (¼, ¼, ¼) and 0.01 eV of Gaussian smearing. A model of springs sketched routes for this step, with its possible partners and the sides from which they meet. PET-MAD and another learned potential followed those, and proposed 8 routes. The meta-GGA r²SCAN took a single point at each one's top, and relaxed the ends of each, with all atoms free in a fixed lattice. It ran a climbing-image nudged elastic band of five inner images on 3 of them, and the one with about the lowest top is given, with a preference for the named bonds and for low ends. The screened hybrid HSE06 then relaxed that route's ends and band again. The values in the double range-separated hybrid HISS and the long-range corrected hybrid LC-ωPBE are single points on HSE06's structures. The values in r²SCAN+rVV10 and the GGA RPBE are single points on r²SCAN's structures. The periodic images of each stage's fitted dipole are removed by this study's own model of layered dielectrics. Every functional's start, top and end were solved with a search for lower electronic states. This is one step at one site of one model, and another mechanism can be lower. The energies have no vibrations, tunnelling or temperature.", "known_errors": "Against 10 measured activation energies of H₂'s reaction with dangling bonds and of the H's loss, with zero-point terms, HSE06 was 0.35 eV off on average (16% of their size). That missed our marks, but beat predicting no change between like cases. The others' mean misses were: HISS 0.36 eV (17%), r²SCAN 0.39 eV (18%). At the Si and Ge of a channel, its barriers counted from H₂ in the gas were on average 0.33 eV too low (21%), and its energies to free an H atom 0.48 eV too high (18%). Some of the measured barriers count from H₂ dissolved in the oxide, which could move that first error by 0.1 eV (6%) either way. Those are all in Si, SiGe, SiC or SiO₂, and no other material's, passivant's or step's energy was checked. In 162 cases drawn at random, a wider search from another seed found a top over 0.1 eV lower in r²SCAN for 11, by up to 1.05 eV (65% of its barrier). In 124 cases, VASP's r²SCAN barrier on the same structures differed by 0.01 eV on average (0.9%). A site alone was relaxed once from the clean stack's structure, with no search for lower forms. ", "notes": ["In HSE06 and r²SCAN the step between the relaxed ends differs from its name, as Ge103–N194 is bonded at both ends.", "In HSE06 and r²SCAN the program warned that an end may lie above its minimum, which would make the barrier from it too low.", "In HSE06 and r²SCAN the end lies under 0.03 eV below the top, and so is hardly a minimum.", "In HSE06 the path dips at least 0.12 eV under its start on that side of the top, so the barrier from that dip is higher.", "In r²SCAN another route's start, with the reactants placed otherwise, lies 0.15 eV under this one's, so the barrier from there is that much higher.", "In r²SCAN another route's end, with the products placed otherwise, lies 1.15 eV under this one's, so the barrier from there is that much higher.", "In HSE06, HISS, r²SCAN, r²SCAN+rVV10 and RPBE the start has an electron in the stack's own bands, or on atoms further from the site. Its energy then may depend on this thin cell, so no barrier or reaction energy uses it.", "In LC-ωPBE the start has spin or a change of bonds elsewhere in the stack. Its energy then depends on this thin cell, so no barrier or reaction energy uses it.", "In RPBE the top's final energy lies 0.05 eV under an end's, which stands for it."], "conventions": "The reaction energy is the end's less the start's. Each is this route's own local minimum, with the reactants or the products side by side, and their lowest form can lie well under it. Atoms keep their numbers in the clean stack, but for added ones and the site's own H, which follow those, and z runs across the layers. Each near atom is given in one periodic image, so a bond may cross the cell's edge. An IAO charge is an atom's charge in our DFT code's intrinsic atomic orbitals.", "bonds_in_HSE06": {"broken": ["N194–H197"]}, "reverse_barrier_eV": {"HSE06": 0.01, "HISS": 0.04, "LC-ωPBE": 0.04, "r²SCAN": 0.0, "r²SCAN+rVV10": 0.0, "RPBE": 0.0}, "eV over the neutral dangling bond alone and NH₃ in the gas": {"top": {"HSE06": 1.48, "HISS": 1.32, "LC-ωPBE": 1.29, "r²SCAN": 1.18, "r²SCAN+rVV10": 0.91, "RPBE": 2.27}, "end": {"HSE06": 1.47, "HISS": 1.28, "LC-ωPBE": 1.25, "r²SCAN": 1.18, "r²SCAN+rVV10": 0.91, "RPBE": 2.27}}, "paths": {"HSE06": {"distance_along_it_angstrom": [0.0, 3.11, 4.77, 7.11, 9.66, 11.71, 12.25], "uncorrected_energy_eV": [0.0, -0.09, -0.04, -0.12, 0.02, 2.49, 2.48], "lengths_angstrom": {"N194–H197": [1.02, 1.03, 1.02, 1.05, 1.03, 1.79, 1.92]}}, "r²SCAN": {"distance_along_it_angstrom": [0.0, 1.21, 2.83, 3.89, 5.28, 6.16, 6.59], "uncorrected_energy_eV": [0.0, 0.09, -0.03, 0.04, 0.24, 2.38, 2.38], "lengths_angstrom": {"N194–H197": [1.03, 1.02, 1.04, 1.03, 1.02, 1.7, 1.86]}}}, "hydrogen's_vibrations_in_r²SCAN": {"moving_atoms_with_all_others_held": ["H197"], "harmonic_modes_per_cm": {"start": [1118, 1204, 3236], "top": [234, 479, 603], "end": [395, 509, 593]}, "note": "The top's unstable mode needs atoms that are held here, so it isn't among these, and the top's zero-point term keeps a mode too many.", "zero_point_energy_to_add_eV": {"barrier": {"H": -0.263, "D": -0.186}, "reverse_barrier": {"H": -0.011, "D": -0.008}, "reaction_energy": {"H": -0.252, "D": -0.178}}}, "electrons_in_HSE06": {"gap of Ge, eV": 0.67, "start": {"iao_charges": {"N194": -0.74, "H195": 0.35, "H196": 0.35, "H197": 0.35, "Ge103": 1.63}, "hirshfeld_spins": {"Ge128": 0.09, "Ge3": 0.08, "Ge4": 0.07, "Ge10": 0.04}}, "top": {"iao_charges": {"N194": -0.84, "H195": 0.33, "H196": 0.33, "H197": -0.07, "Ge103": 1.6}, "hirshfeld_spins": {"H197": 0.49, "N194": 0.19}, "localised orbitals over the valence edge of Ge": [{"eV": -3.06, "spin": "down", "filling": 1.0, "largest_shares": {"N194": 0.32, "H197": 0.12, "O142": 0.06, "O149": 0.05}}, {"eV": -0.15, "spin": "up", "filling": 1.0, "largest_shares": {"H197": 0.48, "N194": 0.25}}]}, "end": {"iao_charges": {"N194": -0.86, "H195": 0.33, "H196": 0.33, "H197": -0.06, "Ge103": 1.6}, "hirshfeld_spins": {"H197": 0.56, "N194": 0.15}, "localised orbitals over the valence edge of Ge": [{"eV": -2.78, "spin": "down", "filling": 1.0, "largest_shares": {"N194": 0.26, "H197": 0.07, "O142": 0.04}}, {"eV": -0.55, "spin": "up", "filling": 1.0, "largest_shares": {"H197": 0.48, "N194": 0.26}}]}}, "ends_in_HSE06": {"start": [{"atom": "N194", "bonds_angstrom": {"H197": 1.025, "H196": 1.031, "H195": 1.043, "Ge103": 1.91}, "bond_angles_degrees": [105.3, 105.9, 106.1, 109.0, 110.2, 119.4]}, {"atom": "H195", "bonds_angstrom": {"N194": 1.043}}, {"atom": "H196", "bonds_angstrom": {"N194": 1.031}}, {"atom": "H197", "bonds_angstrom": {"N194": 1.025}}, {"atom": "Ge103", "bonds_angstrom": {"O177": 1.704, "O152": 1.709, "O142": 1.742, "N194": 1.91}, "bond_angles_degrees": [102.1, 104.0, 104.9, 113.3, 115.2, 117.0]}], "end": [{"atom": "N194", "bonds_angstrom": {"H195": 1.009, "H196": 1.012, "Ge103": 1.787}, "bond_angles_degrees": [110.0, 118.0, 118.2]}, {"atom": "H195", "bonds_angstrom": {"N194": 1.009}}, {"atom": "H196", "bonds_angstrom": {"N194": 1.012}}, {"atom": "H197", "bonds_angstrom": {}}, {"atom": "Ge103", "bonds_angstrom": {"O177": 1.728, "O152": 1.737, "O142": 1.768, "N194": 1.787}, "bond_angles_degrees": [104.7, 108.0, 109.3, 109.4, 111.8, 113.7]}]}, "near_atoms_in_HSE06_angstrom": {"start": {"H197": [-1.77, -0.54, 0.7], "N194": [-2.07, -0.06, -0.16], "H196": [-3.07, 0.17, 0.0], "H195": [-1.57, 0.85, -0.18], "Ge130": [0.16, -2.68, 0.42], "O169": [1.62, -1.82, 0.07], "Ge120": [2.6, -0.54, 0.72], "Ge103": [-1.9, -1.27, -1.63], "O179": [1.77, -0.1, 2.18], "O149": [-1.12, 2.34, 0.41], "O177": [-0.79, -2.41, -1.03], "O180": [2.68, 0.84, -0.32], "O143": [-0.73, -2.14, 1.84], "O189": [1.23, 0.25, -2.7], "Ge107": [2.02, 1.52, -1.78], "O140": [0.8, 2.73, -1.54], "O152": [-1.44, -0.5, -3.08], "O160": [-2.78, 1.06, 2.23], "Ge116": [-0.24, 3.6, -0.47], "Ge114": [-0.14, 0.42, -3.76], "Ge100": [-2.04, 2.64, 1.91], "O142": [-3.53, -1.83, -1.91], "O138": [-0.68, 2.06, -3.89], "O159": [-4.9, -0.12, -0.18], "Ge5": [-3.75, 0.32, 3.53], "Ge108": [-4.88, -0.69, -1.84], "O157": [-4.42, 0.73, -2.71], "O191": [-2.72, -4.43, -0.49], "O162": [-4.48, -2.61, 0.99], "O166": [-1.02, -4.55, -2.88], "Ge123": [-5.47, -1.16, 1.13], "O154": [-5.09, -0.49, 2.67]}, "top, those over 0.1 Å from the start": {"H197": [0.0, 0.0, 0.0], "N194": [-1.7, 0.16, -0.56], "H196": [-2.13, 0.1, 0.35], "H195": [-1.83, 1.09, -0.94], "Ge130": [0.14, -2.6, 0.49], "O169": [1.76, -2.01, 0.18], "Ge103": [-1.79, -1.25, -1.66], "O149": [-1.05, 2.51, 0.49], "O177": [-0.82, -2.49, -0.95], "O180": [2.77, 0.79, -0.4], "O143": [-0.7, -2.08, 1.94], "O152": [-1.24, -0.83, -3.25], "Ge116": [-0.13, 3.7, -0.39], "Ge114": [-0.09, 0.33, -3.8], "O138": [-0.72, 1.96, -3.87], "Ge108": [-4.75, -0.66, -1.82], "O157": [-4.31, 0.75, -2.73]}, "end, those over 0.1 Å from the start": {"H197": [0.13, 0.31, -0.2], "N194": [-1.73, 0.25, -0.67], "H196": [-2.07, 0.19, 0.28], "H195": [-2.01, 1.12, -1.09], "Ge130": [0.14, -2.61, 0.5], "O169": [1.7, -1.93, 0.13], "Ge103": [-1.8, -1.23, -1.67], "O179": [1.75, -0.03, 2.1], "O149": [-1.03, 2.51, 0.52], "O177": [-0.86, -2.45, -0.9], "O180": [2.83, 0.8, -0.43], "O143": [-0.67, -2.08, 1.97], "O189": [1.32, 0.28, -2.78], "O140": [0.87, 2.8, -1.49], "O152": [-1.21, -0.87, -3.27], "Ge116": [-0.12, 3.69, -0.38], "Ge114": [-0.08, 0.33, -3.8], "O138": [-0.72, 1.94, -3.86], "Ge108": [-4.75, -0.67, -1.83], "O157": [-4.32, 0.75, -2.73]}}, "other_routes_in_r²SCAN": ["Its top lies 0.28 eV over the given one's, and in it Ge103–N194 doesn't change as named.", "Its top lies 0.11 eV over the given one's, and in it Ge103–N194 doesn't change as named."], "run_times": ["r²SCAN relaxation in our DFT code (193 atoms): 119 s on 16 vCPUs (AMD EPYC).", "r²SCAN single point with a search for lower states in our DFT code, 5 runs (192 to 196 atoms): 159 to 679 s each on 16 vCPUs (AMD EPYC, Intel Xeon, Intel Xeon Platinum 8488C).", "sketches of the reaction's routes from a model of springs: 6 s on 2 vCPUs (Intel Xeon).", "searches for saddles and their ends with a learned potential, and not DFT (196 atoms): 114 s on one shared H100.", "r²SCAN single point in our DFT code, 8 runs (196 atoms): 104 to 618 s each on 16 vCPUs (AMD EPYC, Intel Xeon).", "r²SCAN relaxation of a reaction's end in our DFT code, 20 runs (192 to 196 atoms): 168 to 3,026 s each on 16 vCPUs (AMD EPYC, AMD EPYC 9755, Intel Xeon).", "search of the reaction's routes with the learned potential PET-MAD (196 atoms): 867 s on 16 vCPUs (AMD EPYC).", "r²SCAN elastic band in our DFT code, 3 runs (196 atoms): 3,214 to 4,985 s each on 32 vCPUs (AMD EPYC, Intel Xeon).", "HSE06 relaxation in our DFT code (193 atoms): 317 s on 32 vCPUs (AMD EPYC).", "HSE06 single point with a search for lower states in our DFT code, 2 runs (192 to 193 atoms): 48 to 85 s each on one H200.", "HSE06 relaxation of a reaction's end in our DFT code (196 atoms): 631 s on 32 vCPUs (AMD EPYC).", "HSE06 relaxation of a reaction's end in our DFT code (196 atoms): 36 s on one H100.", "HSE06 elastic band in our DFT code (196 atoms): 681 s on one H100.", "HSE06 single point with a search for lower states in our DFT code, 3 runs (196 atoms): 48 to 49 s each on one H100.", "HSE06 relaxation of a reaction's end in our DFT code (192 atoms): 23 s on one H200.", "HISS single point with a search for lower states in our DFT code, 3 runs (196 atoms): 59 to 61 s each on one H100.", "HISS single point with a search for lower states in our DFT code, 2 runs (192 to 193 atoms): 60 to 116 s each on one H200.", "RPBE single point with a search for lower states in our DFT code, 5 runs (192 to 196 atoms): 150 to 789 s each on 16 vCPUs (AMD EPYC, Intel Xeon).", "r²SCAN+rVV10 single point with a search for lower states in our DFT code, 5 runs (192 to 196 atoms): 267 to 949 s each on 16 vCPUs (AMD EPYC, Intel Xeon).", "LC-ωPBE single point with a search for lower states in our DFT code, 3 runs (196 atoms): 87 to 132 s each on one H100.", "LC-ωPBE single point with a search for lower states in our DFT code, 2 runs (192 to 193 atoms): 115 to 174 s each on one H200.", "r²SCAN displacements of hydrogen in our DFT code, 3 runs (196 atoms): 428 to 1,114 s each on 16 vCPUs (AMD EPYC, AMD EPYC 9755, Intel Xeon)."]}